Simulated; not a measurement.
{"formula": "Ga4AlSb5", "space_group": "R3m", "property": "point defect", "of": {"defect": "interstitial Ga"}, "method": {"name": "HSE06 supercell at one k-point, with the atoms held where r²SCAN+rVV10 left them after a search in PBEsol, and corrected for its size", "program": "VASP 6.6.1, with our DFT code for the band gap and the permittivities, and pydefect 0.10.1 for the correction", "known_error": "This sort of defect wasn't checked systematically, but donors' levels deeper than 0.1 eV were 0.3 eV from measured ones on average, and anion vacancies' 0.5 eV."}, "notes": ["Charges from +3 to +1 were calculated, in a supercell of 70 atoms whose images lie 11.4 Å apart. There, at one mean-value k-point, away from Γ, VASP relaxed six defect structures with PBEsol, and then, with r²SCAN+rVV10, the best at each charge that the defect held. A relaxation stops, often at its first step in the second functional, once it is predicted to gain under 4 meV more in the first or 8 meV in the second, and that gain is counted. One that runs out of steps may have up to 50 meV left. The size correction (after Kumagai and Oba) uses a static permittivity of 15.0 to 15.2 by axis.", "Only its likeliest places were calculated, so a lower one may have been missed. Only the nearest neighbours are listed, so longer bonds may be left out.", "A shallow level's depth isn't the hybrid's own, since the model takes its mass and permittivity from the study in r²SCAN.", "The remaining notes are on the crystal's structure and ground state.", "Without spin–orbit coupling, a narrow gap in r²SCAN+rVV10 of a compound of Sb, Te, Hg or Tl can be too wide as well as too narrow.", "With spin–orbit coupling a gap in r²SCAN+rVV10 is usually too narrow, so it needn't be nearer the real one than the gap without."], "caution": "Some of these results are doubtful; see the notes after them.", "values": {"host_band_gap_eV": 0.96, "stable_charges": [1, 0], "further_charges_may_be_stable": true, "transition_levels": [{"charges": "+1/0", "above_valence_band_eV": 0.96, "below_conduction_band_eV": 0.0, "kind": "shallow donor"}]}, "structure": {"cell": {"a": 4.325, "c": 52.961}, "sites": [["Ga", "3a", 0, 0, 0], ["Ga", "3a", 0, 0, 0.2004], ["Ga", "3a", 0, 0, 0.3998], ["Ga", "3a", 0, 0, 0.6002], ["Al", "3a", 0, 0, 0.8], ["Sb", "3a", 0, 0, 0.0499], ["Sb", "3a", 0, 0, 0.2503], ["Sb", "3a", 0, 0, 0.4498], ["Sb", "3a", 0, 0, 0.6501], ["Sb", "3a", 0, 0, 0.8504]], "relaxed_in": "r²SCAN+rVV10", "starting_structure": "a guess, made by putting other elements into another crystal's structure, and relaxing or resizing it with learned potentials"}, "ground_state": {"method": "r²SCAN+rVV10", "program": "our DFT code", "energy_above_hull_meV_per_atom": 1, "magnetic_order": "none"}, "notes_on_the_results": {"notes": ["VASP then ran HSE06 on one of the defect's structures and on the perfect cell, with the atoms held. Those are the states that were stable in r²SCAN or might become so, and the hybrid hasn't tested any other charge. The valence-band top is the perfect cell's highest level, moved by r²SCAN's step from its k-point to the true top, and the gap of 1.0 eV is HSE06's by our DFT code. These values leave out spin–orbit coupling, which narrows the ground state's gap by 0.21 eV.", "As the Fermi level rises through the gap, the defect's charge goes from +1 to 0. (+1/0) is shallow: no supercell had that charge, and a hydrogen-like model with a calculated band mass of 0.078 free-electron masses binds it by under 0.01 eV. No negative state was found to be stable in the gap.", "Counting from the valence-band top, the study from r²SCAN+rVV10's energies, in the same gap, has (+1/0) shallow, under 0.01 eV from the conduction-band bottom by a hydrogen-like model.", "At a charge of +1, it has 4 Sb at 2.78 to 2.82 Å, 3 Al at 3.05 to 3.09 Å and 3 Ga at 3.09 to 3.16 Å.", "No run was made at a charge of 0, so a deeper state there isn't ruled out. No run was made at a negative charge, since the search stops where PBEsol shows no level of the defect's own for more electrons, so such a state isn't ruled out."]}, "run_times": {"this_property": ["Our DFT code, r²SCAN single point, 2 runs (10 atoms): 9 s (49 k-points) and 15 s (169 k-points) on 4 vCPUs (AMD EPYC).", "Our DFT code, r²SCAN single point with band energies, 3 runs (10 atoms, 100 k-points): from 14 s (bands at 7 k-points) to 27 s (bands at 55 k-points) on 4 vCPUs (AMD EPYC), summing to 57 s.", "Our DFT code, HSE06 single point with band energies (10 atoms, 64 k-points, bands at 2 k-points): 2.0 min on 16 vCPUs (AMD EPYC).", "Our DFT code, r²SCAN DFPT Γ-point phonons, permittivity and Born charges with their ground state (10 atoms, 169 k-points, further k-points of its own for the field's response): 4.4 min on 16 vCPUs (AMD EPYC).", "pydefect, finite-size charge corrections, 8 runs: 2 to 3 s each on 4 vCPUs (AMD EPYC), summing to 17 s.", "Its runs, timed or not, include those on the perfect crystal, and the semilocal search for the defect's structures."]}}